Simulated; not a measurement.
{"formula": "C6H8GdNO9S", "space_group": "P-1", "property": "magnetic ordering temperature, exchange couplings and magnons", "method": {"name": "r²SCAN+rVV10 fit to collinear orders' energies, with a classical Monte Carlo", "program": "The DFT code and UppASD 6.0.2", "known_error": "Our tests had too few crystals with such spins to give its error."}, "notes": ["These values belong to the calculated collinear order, which may well not be the real one, and another order would have others.", "The couplings are from the energies of collinear orders, with the relaxed crystal held. 17 runs were made, in cells of up to 104 atoms. The k-meshes have 12 to 24 points.", "The model leaves out anisotropy, which can hold a collinear order against a small gain.", "The Curie–Weiss temperature is much rougher than an ordering temperature, and can have the wrong sign where couplings compete.", "A coupling's neighbours are the number of such pairs that an atom of its first site has, on average.", "With the same couplings, quantum spins S would have mean-field and Curie–Weiss temperatures (S + 1)/S times as large as these classical ones.", "The model leaves out the spins' dipolar energy, which matters where they order at a few kelvin.", "The remaining notes are on the crystal's structure and ground state.", "The gap in r²SCAN+rVV10 is typically 20 to 30% too narrow, by our tests.", "r²SCAN+rVV10 can choose the wrong magnetic order, or give one to a crystal that really has none."], "caution": "The crystal's structure or ground state is in some doubt; see the notes after the results.", "values": {"curie_temperature_K": null, "mean_field_temperature_K": null, "curie_weiss_temperature_K": 0.61, "model_keeps_the_order": false, "magnon_bandwidth_meV": null, "mean_spins_with_what_they_induce_μB": {"Gd": 7.0}, "chief_couplings": [{"pair": "Gd–Gd", "distance_Å": 4.2, "neighbours": 1, "J_meV": 0.16}, {"pair": "Gd–Gd", "distance_Å": 4.25, "neighbours": 1, "J_meV": 0.02}, {"pair": "Gd–Gd", "distance_Å": 6.82, "neighbours": 2, "J_meV": -0.01}]}, "structure": {"cell": {"a": 6.824, "b": 8.711, "c": 9.697, "alpha": 92.72, "beta": 103.52, "gamma": 98.32}, "sites": [["N", "2i", 0.2054, 0.239, 0.0323], ["H", "2i", 0.0323, 0.6735, 0.4636], ["H", "2i", 0.1551, 0.3182, 0.2224], ["H", "2i", 0.1829, 0.4206, 0.5494], ["H", "2i", 0.2277, 0.7393, 0.8704], ["H", "2i", 0.3589, 0.2681, 0.0771], ["H", "2i", 0.3652, 0.8522, 0.1209], ["H", "2i", 0.3792, 0.6203, 0.3633], ["H", "2i", 0.4896, 0.4434, 0.732], ["Gd", "2i", 0.3, 0.1091, 0.5955], ["C", "2i", 0.0736, 0.8575, 0.1631], ["C", "2i", 0.0799, 0.2701, 0.1149], ["C", "2i", 0.1273, 0.7627, 0.9371], ["C", "2i", 0.1433, 0.1741, 0.8937], ["C", "2i", 0.1629, 0.924, 0.3108], ["C", "2i", 0.2019, 0.8262, 0.0775], ["O", "2i", 0.0512, 0.9805, 0.3821], ["O", "2i", 0.1133, 0.3193, 0.5667], ["O", "2i", 0.2639, 0.6096, 0.5131], ["O", "2i", 0.2803, 0.1509, 0.832], ["O", "2i", 0.3118, 0.8526, 0.657], ["O", "2i", 0.3501, 0.9279, 0.3672], ["O", "2i", 0.3976, 0.2433, 0.4049], ["O", "2i", 0.4373, 0.6312, 0.7638], ["O", "2i", 0.4649, 0.6515, 0.2983], ["S", "2i", 0.4053, 0.7139, 0.6332]], "relaxed_in": "r²SCAN+rVV10", "starting_structure": "a measured one from the Crystallography Open Database"}, "ground_state": {"method": "r²SCAN+rVV10", "program": "dft", "energy_above_hull_meV_per_atom": 99, "magnetic_order": "ferromagnetic", "kind_of_order_is_decided_in_this_method": false}, "notes_on_the_results": {"notes": ["They are fitted to E = −Σ J e·e over pairs of unit vectors, so a positive J favours parallel spins. There are 6 couplings, out to 8.5 Å, which take in those of longer bonds. Of the couplings, 3 are too small to tell from none, and taken as none. The fit misses the energies by 0.00 meV per spin, where those energies span 0.18 meV per spin.", "All of one atom's couplings add up to: Gd +0.16 meV.", "Cooled in UppASD, the model ends in a spiral or canted state, under 0.01 meV per spin below this order. That gain is 4.8% of the cooled state's energy. In that state the Gd–Gd pairs at 4.25 Å that are parallel in this order have a mean cosine of −1.00, and the Gd–Gd pairs at 6.82 Å that are parallel in this order have a mean cosine of −1.00.", "In a classical Monte Carlo (UppASD) it is disordered even at a twenty-fifth of the 0.64 K of mean field, so no ordering temperature or magnons are given. Its couplings of over a twentieth of the strongest join the spins only into chains.", "The remaining notes are on the crystal's structure and ground state.", "The magnetic order is undecided, since the lowest states are too close to rank with confidence."]}, "run_times": {"this_property": ["r²SCAN+rVV10 single point, 17 runs (spin-polarised): from 22 s (52 atoms, 24 k-points) to 51 s (104 atoms, 12 k-points) on 16 vCPUs (AMD EPYC), summing to 10 min.", "UppASD, classical Heisenberg Monte Carlo temperature scan with the model's ground state (2 spins and 4 couplings per cell, supercells of some thousands of spins): 11 s on 16 vCPUs (AMD EPYC).", "Together these used 2.7 vCPU-hours."]}}